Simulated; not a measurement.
{"formula": "FeCoB2", "space_group": "Pmc2_1", "property": "orbital make-up of the electronic states", "method": {"name": "r²SCAN, with Löwdin's projections of the states", "program": "our DFT code", "known_error": "In our tests on 61 crystals, our DFT code and VASP agreed within 0.05 eV on a centre and 1 point on a share nine times in ten, but another choice of orbitals often changes a share by 10 to 60% of itself, and typically moves a centre by 0.1 eV, or by 0.3 for an early metal's d and 0.7 for a metal's p."}, "notes": ["Our DFT code projects the states on free atoms' orbitals, made orthogonal by Löwdin's method, and our own script averages over energy, so counts and shares are approximate.", "A shell's centre is the mean energy of the middle 80% of its filled states, over all its element's atoms, and its marks are the means around their 10% and 90% points. Its count includes its share of the bonds, so a formally empty shell has one too.", "Energies are from the Fermi level, and states are counted down to −12 eV, or −17 for B 2p. A shell may have gaps between its marks, so its centre is a mean and needn't be a level. Weight in a distant band can pull a mark far out, and the centre too.", "Densities of states are of both spins, and are converged to about 5%, except beside narrow peaks and in dips. Those at the Fermi level are averaged over about 0.1 eV, so beside a steep edge they take in its tail.", "The rest of the states lies in shells that aren't named, such as most elements' outer s, or in no orbital, as between the atoms. Most metals' empty p shells aren't projected on, so their neighbours' counts and shares take in part of that weight.", "The remaining notes are on the crystal's structure and ground state.", "r²SCAN puts the magnetic metals Cr, Fe and Co too low in energy beside many of their compounds, so one that has been made can seem unstable, most of all where that element is among its competing phases.", "r²SCAN can give a metal moments that are too large, or that the real one lacks, and can choose the wrong order."], "caution": "The crystal's structure or ground state is in some doubt; see the notes after the results.", "values": {"filled_shells": {"Fe 3d": {"electrons_per_atom": 6.8, "centre_eV": -2.82, "lower_mark_eV": -5.8, "upper_mark_eV": -0.6}, "Co 3d": {"electrons_per_atom": 7.8, "centre_eV": -2.34, "lower_mark_eV": -5.3, "upper_mark_eV": -0.6}, "B 2p": {"electrons_per_atom": 2.7, "centre_eV": -5.71, "lower_mark_eV": -10.2, "upper_mark_eV": -2.5}}, "states_at_the_fermi_level_per_eV_per_atom": 0.32, "mean_states_per_eV_per_atom_in_ranges_from_the_fermi_level": {"−1.5 to 0 eV": 0.88, "−0.3 to 0 eV": 0.45, "0 to 0.3 eV": 0.33, "0 to 1.5 eV": 0.44}, "shares_at_the_fermi_level_percent": {"Fe 3d": 48, "Co 3d": 40, "B 2p": 10, "the rest": 3}, "states_at_the_fermi_level_per_eV_per_atom_of_its_element": {"Fe 3d": 0.61, "Co 3d": 0.51, "B 2p": 0.063}}, "structure": {"cell": {"a": 2.974, "b": 3.954, "c": 5.296}, "sites": [["Fe", "2a", 0, 0.1219, 0], ["Co", "2b", 0.5, 0.3709, 0.3553], ["B", "2a", 0, 0.3803, 0.6423], ["B", "2b", 0.5, 0.1385, 0.7118]], "relaxed_in": "r²SCAN", "starting_structure": "a calculated one from the Materials Project"}, "ground_state": {"method": "r²SCAN", "program": "our DFT code", "energy_above_hull_meV_per_atom": 41, "magnetic_order": "antiferromagnetic", "kind_of_order_is_decided_in_this_method": false}, "repeats": [{"of": "the analysis of the shells", "report": ["Our own script projected VASP's r²SCAN states of our DFT code's structure on free atoms' orbitals, made orthogonal by Löwdin's method, so counts and shares are approximate.", "Filled states per atom, of the shells that this analysis covers, with their centre, and in brackets their mean energies around the 10% and the 90% mark: Fe 3d, 6.8 electrons at −2.82 eV (−5.84 to −0.62); Co 3d, 7.8 electrons at −2.35 eV (−5.28 to −0.58); B 2p, 2.7 electrons at −5.77 eV (−10.30 to −2.50).", "Energies are from the Fermi level, and states are counted down to −12 eV, or −17 for B 2p. A shell may have gaps between its marks, and a little weight in a distant band can pull either one far out."]}, {"of": "the analysis of the Fermi level", "report": ["Our own script projected VASP's r²SCAN states of our DFT code's structure on free atoms' orbitals, made orthogonal by Löwdin's method, so counts and shares are approximate.", "States at the Fermi level, per eV and per atom of each element: Fe 3d 0.608, Co 3d 0.512 and B 2p 0.062. So the states there are 48% Fe 3d, 40% Co 3d, 10% B 2p and 3% in other orbitals.", "All the states, of both spins, per eV and atom: 0.320 at the Fermi level. Below it they average 0.451 over 0.3 eV and 0.875 over 1.5 eV, and above it 0.330 and 0.439.", "Within 1.5 eV of the Fermi level, and averaged over about 0.1 eV, that density is highest (1.17) at −0.90 eV, and stays above half of that from −1.98 to −0.33 eV, which reaches beyond those 1.5 eV. It is lowest (0.31) at +0.05 eV."]}], "notes_on_the_results": {"notes": ["Within 1.5 eV of the Fermi level the density of states, per eV and atom and averaged over about 0.1 eV, is highest (1.17) at −0.90 eV. It stays above half of that from −1.98 to −0.33 eV, which reaches beyond those 1.5 eV. Within 1.5 eV of the Fermi level it is lowest (0.31) at +0.05 eV.", "The remaining notes are on the crystal's structure and ground state.", "The magnetic order is undecided, since the lowest states are too close to rank with confidence."]}, "run_times": {"this_property": ["Our DFT code, r²SCAN single point with density of states (16 atoms, 432 k-points, 2,618-point k-mesh for the density of states, spin-polarised): 2.3 min on 16 vCPUs (AMD EPYC)."]}}